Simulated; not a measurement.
{"material": "amorphous Zr₃₃Hf₂₇Y₂₁Ti₁₉ oxide", "nominal_atomic_percent": {"Hf": 9.33, "O": 65.46, "Ti": 6.56, "Y": 7.25, "Zr": 11.4}, "how_its_cells_were_made": "The learned potential PET-MAD-S 1.6 cooled 6 melts of about 100 atoms (starting temperature 4100 to 4500 K) at 91 to 280 K/ps, with its pressure corrected to DFT's, to 45% of their starting temperature, and then to 300 K in a few ps. VASP, in r²SCAN+rVV10 without spin, then relaxed each glass's atoms and volume at 0 K. Springs kept the hot anions from pairing. So fast a quench leaves more disorder than a real glass has, and the composition may really crystallise or unmix.", "cell": "Number 3 of 6. One cell's values scatter about the glass's.", "atoms_in_the_cell": {"Hf": 9, "O": 66, "Ti": 7, "Y": 8, "Zr": 11}, "structure": {"method": "A learned potential's quench, last relaxed in r²SCAN+rVV10 by our DFT code.", "cubic_cell_side_angstrom": 10.744, "positions_angstrom": {"Hf": [[0.69, 3.75, 4.43], [7.34, 3.08, 8.31], [6.82, 8.13, 6.35], [10.11, 8.47, 7.2], [2.42, 3.63, 7.15], [5.53, 4.98, 5.54], [9.04, 6.32, 4.26], [6.49, 5.63, 2.48], [9.05, 8.97, 1.67]], "O": [[6.14, 4.57, 9.14], [7.04, 3.75, 6.42], [9.9, 10.06, 3.17], [7.84, 1.28, 5.01], [0.52, 2.98, 6.44], [9.92, 2.47, 4.18], [1.39, 5.18, 6.02], [7.71, 5.58, 0.64], [8.49, 7.34, 2.66], [8.4, 2.08, 1.96], [4.13, 1.44, 3.29], [9.23, 2.39, 7.98], [3.41, 9.44, 0.3], [9.55, 10.11, 8.28], [6.12, 9.98, 9.39], [3.57, 7.03, 5.53], [1.24, 3.06, 2.59], [7.06, 6.01, 4.56], [8.66, 4.8, 8.81], [6.2, 8.81, 4.59], [8.25, 0.55, 10.0], [5.82, 1.78, 8.43], [5.48, 1.2, 0.63], [1.73, 10.44, 2.16], [1.04, 8.61, 8.72], [8.15, 7.89, 8.12], [10.52, 9.85, 5.8], [2.91, 9.75, 4.97], [4.19, 4.53, 7.02], [6.09, 6.34, 7.02], [2.93, 1.72, 6.87], [1.67, 0.54, 10.32], [3.74, 4.8, 10.07], [7.37, 2.91, 10.52], [3.37, 2.54, 0.93], [5.99, 3.5, 4.06], [3.67, 10.45, 8.29], [10.45, 6.55, 7.88], [0.32, 5.75, 3.69], [0.77, 0.87, 7.96], [7.25, 10.08, 7.14], [5.71, 7.16, 9.75], [2.87, 6.83, 8.13], [8.03, 8.37, 10.59], [10.28, 10.25, 0.41], [1.61, 7.0, 10.71], [5.11, 8.81, 7.16], [0.19, 8.1, 1.61], [2.72, 3.3, 4.87], [2.44, 5.29, 1.82], [4.76, 9.88, 2.44], [1.06, 7.9, 5.86], [1.13, 4.64, 8.69], [7.38, 10.27, 1.75], [10.4, 2.54, 0.14], [1.14, 0.84, 4.47], [8.41, 4.56, 2.9], [8.9, 7.71, 5.66], [5.05, 0.53, 5.82], [2.83, 2.73, 9.09], [5.66, 7.29, 1.93], [10.61, 5.13, 0.95], [5.52, 4.16, 1.44], [4.68, 5.62, 3.72], [2.05, 7.66, 3.34], [9.42, 4.65, 5.51]], "Ti": [[0.99, 6.31, 1.85], [7.33, 1.16, 0.72], [1.92, 6.62, 4.98], [2.46, 1.0, 8.65], [5.5, 0.01, 7.59], [7.84, 9.63, 9.03], [1.28, 6.69, 8.96]], "Y": [[1.7, 3.8, 0.17], [6.25, 0.13, 3.95], [2.98, 8.76, 7.02], [5.62, 8.92, 0.52], [4.35, 7.98, 3.59], [3.79, 3.69, 2.87], [10.0, 1.13, 6.11], [10.66, 1.29, 2.36]], "Zr": [[3.54, 0.48, 1.49], [7.93, 3.19, 4.57], [4.61, 5.89, 8.64], [5.05, 3.22, 10.5], [3.14, 1.08, 5.01], [1.4, 9.19, 0.26], [0.97, 9.53, 4.12], [10.3, 0.91, 9.58], [8.88, 3.92, 0.94], [10.16, 4.51, 7.46], [7.56, 6.43, 9.58]]}}, "density": {"method": "The volume that VASP's r²SCAN+rVV10 gave after the learned potential's quench.", "known_error": "It was 4% from the measured density (root mean square) in 45 oxide glasses and dense films.", "g_per_cm3": 6.31}, "thermal_conductivity": {"method": "Calculated by the harmonic theory of Allen and Feldman, in r²SCAN+rVV10 without spin, by our plane-wave PAW DFT code. That relaxed the cell's atoms again at its volume, to 0.003 eV/Å, and found its force constants by perturbation theory, at 500 eV and Γ. They were interpolated to 4×4×4 wavevectors, with the long-ranged forces of the Born charges. A mode's diffusivity sums its couplings to the others by the heat flux, and we gave that sum's delta function a Gaussian's standard deviation of 1.1 meV, which is four spacings of the lower half of the modes. The modes have Bose–Einstein statistics, and the structure is frozen at every temperature. Anharmonicity, the long free paths of sound waves, any electrons' heat and a film's interfaces are left out.", "known_error": "It usually reads low, and it failed its check on films. For about 55 bulk oxide glasses at room temperature, it gave a median 0.8 of the measured value, and 0.65 to 1.1 for eight in ten. About a quarter of those were measured as diffusivities, which we multiplied by our own heat capacities. For 19 oxide and nitride films the median was 0.8 too, but that range was 0.5 to 1.6, and it predicted the changes between one laboratory's films no better than assuming none. In–Zn and In–Ga–Zn oxides read 0.45 to 0.75, and no oxide of Hf or Zr could be checked. Other temperatures are nearly unchecked, and the cold values can be much lower still, as Si₃N₄'s was at 100 K.", "at_300_k_w_per_m_k": 0.942, "along_x_y_and_z_at_300_k_w_per_m_k": [0.93, 1.0, 0.894], "by_temperature_w_per_m_k": {"100 K": 0.434, "150 K": 0.625, "200 K": 0.767, "250 K": 0.869, "300 K": 0.942, "400 K": 1.03, "500 K": 1.08, "600 K": 1.11}}, "dielectric_response": {"method": "Perturbation theory in r²SCAN+rVV10 by our DFT code, on a shifted 2×2×2 mesh, with the ions' part from the harmonic modes at Γ. One soft mode can dominate that part in a cell.", "known_error": "These weren't themselves checked against measurements. In 356 oxide cells both constants were a median 2% above those of a method in VASP, whose static constant erred by about 25% against measured oxides. That one was 1.6 to 1.8 times too high for five of nine films with much La or Zr, and only 0.4 to 0.6 of the four highest measured constants, those of Nb₂O₅, SrTa₂O₆, LaLuO₃ and a bismuth borate.", "electronic_dielectric_constant": 4.62, "static_dielectric_constant": 23.2, "mean_born_charges_e": {"Hf": 5.11, "O": -2.53, "Ti": 4.68, "Y": 3.97, "Zr": 5.13}}, "notes_on_the_results": {"remarks": ["1 of the 6 melts showed Bragg peaks at first, and ended amorphous only when cooled again, faster."]}, "run_times": ["r²SCAN+rVV10 relaxation, perturbation theory with a field and Allen–Feldman sums in our DFT code (101 atoms): 742 s on 16 vCPUs (AMD EPYC)."]}